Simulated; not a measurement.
{"formula": "Y4Ru2Ag", "space_group": "R-3m", "property": "optical response and colour of a metal", "method": {"name": "r²SCAN", "program": "dft", "known_error": "In our tests on 21 metals, its reflectance near 633 nm missed the measured one by 4 percentage points in the median, but by 19 to 28 in copper, TiN and AuAl₂, and in an earlier test by 38 in VN."}, "notes": ["The spectrum is that of independent particles, without local fields or spin–orbit coupling. The free electrons' damping isn't calculated, but taken as 0.1 eV. The transitions between bands are smeared by 0.1 eV, and their lifetimes, which would smooth peaks and dips, are left out.", "A reflectance is a flat surface's at normal incidence, and the colour is that of its mirror reflection in daylight. They and ε are means over polarisations. The film is free-standing and has that mean ε, and the sunlight is AM1.5G. The sphere is far smaller than the wavelength, and a value for a range is a mean over photon energy.", "The lowest plasmon is taken as the first energy at which ε₁ rises through zero with an ε₂ under 2, or under 5 if that zero is sharp. The strongest peak of energy loss can lie far higher. Over 8 eV ε₁ often grazes zero, so the plasmon can be many eV wide, and another zero could have counted. Its energy hasn't been tested against measurement."], "values": {"unscreened_plasma_energy_of_free_electrons_eV": 3.16, "least_unscreened_plasma_energy_over_polarisations_eV": 2.89, "polarisation_of_plasmon_and_onset": "across c", "lowest_plasmon_eV": 10.68, "interband_onset_eV": null, "reflectance_percent": {"450 nm": 51, "550 nm": 55, "633 nm": 58, "650 nm": 58}, "permittivity_at_633_nm": {"ε1": -3.5, "ε2": 21}, "interband_ε2": {"0.5 eV": 51, "0.75 eV": 47, "1 eV": 36, "1.25 eV": 26, "1.5 eV": 27, "2 eV": 20, "3 eV": 11, "5 eV": 8.2}, "plasmonic_quality_−ε1/ε2_at_633_nm": 0.16, "colour_CIELAB": {"L*": 79, "a*": 1, "b*": 5, "C*": 5}, "sunlight_absorbed_by_an_opaque_piece_percent": 42, "daylight_through_a_10_nm_film_percent": 26, "width_of_hyperbolic_range_eV": 0.0, "absorption_of_a_small_sphere_in_water_um2_per_um3": {"400 to 700 nm": 18, "700 to 1350 nm": 5.2}, "mean_interband_ε2_from_800_to_2500_nm": 37}, "structure": {"cell": {"a": 4.891, "c": 23.433}, "sites": [["Y", "6c", 0, 0, 0.1294], ["Y", "6c", 0, 0, 0.3804], ["Ru", "6c", 0, 0, 0.2523], ["Ag", "3a", 0, 0, 0]], "relaxed_in": "r²SCAN", "starting_structure": "a calculated one from the Alexandria database"}, "ground_state": {"method": "r²SCAN", "program": "dft", "energy_above_hull_meV_per_atom": 64, "magnetic_order": "none"}, "notes_on_the_results": {"notes": ["The free electrons' plasma energy is 3.16 eV (3.3 across c and 2.9 along c). The plasmon is given for light polarised across c, where the crystal conducts best. That polarisation's ε₁ first rises through zero at 1.24 eV, but with an ε₂ of 25 that is too damped to count as a plasmon. The lowest zero that is sharp, or has little loss, is the plasmon at 10.68 eV.", "For light polarised across c, the ε₂ of the transitions between bands is already over 1 at 0.3 eV, the lowest energy that is looked at, so no onset is given. A clear window, in which it stays under 1 just above the plasmon, is looked for only where the plasmon lies under 5 eV.", "At 633 nm, depending on the polarisation, it reflects 56% across c and 61% along c, a contrast of 4 points by the unrounded values.", "The absorption of a small sphere of it in water has no strong, clear peak between 0.5 and 5 eV, but rises to 62 μm² per μm³ by 5 eV. The sphere's plasmon needs ε₁ near −3.5 and a small ε₂.", "From 0.46 eV to 1.00 eV, ε₁ is negative for one polarisation and positive for another, and that is the widest of several such stretches. But to count as hyperbolic it has to be larger in size than ε₂ in both, and no such range is 0.05 eV wide. Within that stretch it comes nearest at 0.52 eV, where ε is −14 + 60i across c and 11 + 50i along c."]}, "run_times": {"this_property": ["r²SCAN single point with independent-particle optics (7 atoms, 392 k-points, 125 bands, k·p interpolation between the k-points): 38 s on 4 vCPUs (AMD EPYC)."]}}